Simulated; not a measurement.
{"formula": "Nb3Ni3C", "space_group": "Fd-3m", "property": "Bader charges", "method": {"name": "r²SCAN, with Bader's analysis of the density", "program": "our DFT code", "known_error": "In our tests on over 100 crystals, our DFT code's and VASP's mean charges of an element differed by 0.01 e in the median, and by about 0.3 e at most, in perchlorates, where our DFT code's match a calculation with all the electrons."}, "notes": ["Sites are numbered by element in the order of the structure's list, and are given only where an element's atoms differ by 0.05 e or more.", "A Bader charge is not an oxidation state: in a salt it's usually smaller, and in an alloy it also counts how the atoms share the space.", "Our own script averages the atoms' charges, and gives any maximum of the density on a bond between two like atoms of a non-metal or metalloid to those atoms.", "Electrons between the atoms, as in an electride, count as an atom's unless the density has a maximum there."], "caution": "The crystal's structure or ground state is in some doubt; see the notes after the results.", "values": {"mean_charges_e": {"Nb": 1.25, "Ni": -0.6, "C": -1.94}, "charges_of_unlike_sites_e": {"Ni1": -0.52, "Ni2": -0.64}, "mean_basin_volumes_Å3": {"Nb": 13.4, "Ni": 13.1, "C": 10.8}}, "structure": {"origin_choice": 2, "cell": {"a": 11.315}, "sites": [["Nb", "48f", 0.4289, 0.125, 0.125], ["Ni", "16c", 0, 0, 0], ["Ni", "32e", 0.2056, 0.2056, 0.2056], ["C", "16d", 0.5, 0.5, 0.5]], "relaxed_in": "r²SCAN", "starting_structure": "a calculated one from the Materials Project"}, "ground_state": {"method": "r²SCAN", "program": "our DFT code", "energy_above_hull_meV_per_atom": 87, "magnetic_order": "ferromagnetic"}, "notes_on_the_results": {"notes": ["The remaining notes are on the crystal's structure and ground state.", "DFT often gives a metal weak moments that the real one lacks, so this one's may not be real."]}, "run_times": {"this_property": ["Our DFT code, r²SCAN single point with Bader charges (28 atoms, 6×6×6 k-mesh, spin-polarised): 62 s on 16 vCPUs (AMD EPYC)."]}}